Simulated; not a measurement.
{"formula": "Hf4AlC2", "space_group": "Cmcm", "property": "electric field gradients and quadrupole couplings", "method": {"name": "r²SCAN", "program": "dft", "known_error": "In our tests on 74 crystals, 83 quadrupole couplings of various elements lay typically 10% from the measured ones, and within 25% four times in five, though small ones can be far off."}, "notes": ["The gradients are for atoms at rest. Vzz is the tensor's principal value of largest size. A coupling is the size of eQVzz/h, for the isotope's tabulated quadrupole moment Q (Stone, IAEA, INDC(NDS)-0833, 2021). A site's number counts its element's sites in the structure's order.", "Spin–orbit coupling is left out, which can move the gradients at and beside Hf. In our tests it moved some heavy elements' by next to nothing, and Bi's in Bi₂Se₃ by over half."], "caution": "Some of these results are doubtful; see the notes after them.", "values": {"sites": {"Hf1": {"Vzz_1e21_V_per_m2": 30.1, "asymmetry": 0.18, "isotope": "177Hf", "quadrupole_coupling_size_MHz": 2454, "highest_NQR_line_MHz": 524}, "Hf2": {"Vzz_1e21_V_per_m2": 26.2, "asymmetry": 0.53, "isotope": "177Hf", "quadrupole_coupling_size_MHz": 2138, "highest_NQR_line_MHz": 445}, "Hf3": {"Vzz_1e21_V_per_m2": 10.6, "asymmetry": 0.77, "isotope": "177Hf", "quadrupole_coupling_size_MHz": 864, "highest_NQR_line_MHz": 173}, "Al": {"Vzz_1e21_V_per_m2": 1.37, "asymmetry": 0.16, "Vzz_axis": "along a", "isotope": "27Al", "quadrupole_coupling_size_MHz": 4.84, "highest_NQR_line_MHz": 1.45}, "C": {"Vzz_1e21_V_per_m2": -0.39, "asymmetry": 0.94}}}, "structure": {"cell": {"a": 3.369, "b": 11.249, "c": 11.782}, "sites": [["Hf", "4a", 0, 0, 0], ["Hf", "4c", 0, 0.4181, 0.25], ["Hf", "8f", 0, 0.2607, 0.6057], ["Al", "4c", 0, 0.1095, 0.25], ["C", "8f", 0, 0.3641, 0.0595]], "relaxed_in": "r²SCAN", "starting_structure": "a calculated one from the Alexandria database"}, "ground_state": {"method": "r²SCAN", "program": "dft", "energy_above_hull_meV_per_atom": 69, "magnetic_order": "none"}, "notes_on_the_results": {"notes": ["By Löwdin's projections, Al's p orbital along the axis of Vzz holds 0.78 electrons, and the two across it 0.91 each on average. These counts move charge from anions to cations, so they compare only between sites with like neighbours, and to about 0.03 electron. In our tests an imbalance of under 0.2 electron followed the gradient poorly.", "At Hf1, Hf2, Hf3 and C, a coarser mesh of k-points may change the gradient by up to a quarter, or by 0.04 × 10²¹ V/m² where it is small.", "Where the asymmetry is near 1, Vzz's sign and axis say little."]}, "run_times": {"this_property": ["r²SCAN single point with electric field gradients, 2 runs (14 atoms): 17 s (450 k-points) and 29 s (882 k-points) on 16 vCPUs (AMD EPYC).", "r²SCAN single point (14 atoms, 450 k-points): 26 s on 16 vCPUs (AMD EPYC).", "Together these used 19 vCPU-minutes."]}}